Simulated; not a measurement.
{"formula": "Sc5Rh4Au", "space_group": "P4/mmm", "property": "relaxed structure and formation energy", "method": {"name": "r²SCAN", "program": "dft", "known_error": "On alloys and other crystals with few anions or none in our tests, it missed measured formation enthalpies by 0.05 eV per atom and volumes by 1.5% on average. Its competing phases and elements may have used any of our builds. Put on one zero, their energies agreed within 0.13 meV per atom in nine of ten, but about one magnetic run in fifty ended in another state."}, "notes": ["A learned potential took the relaxation's first steps, and DFT finished it. No distortion of lower symmetry was looked for, except any that an order of spins or orbitals brings, so the crystal may be unstable against one.", "The values with spin–orbit coupling rest on a further run, with no atom moved. All the others leave it out.", "The hull is built from a list of measured and predicted phases of these elements, in the same method. Most of those were relaxed by a learned potential and then loosely by DFT, which in a few left the potential's cell as it was.", "In our tests the cohesive energies of 22 transition metals missed by 0.4 eV per atom on average, and a compound carries its elements' errors in proportion.", "The states at the Fermi level are averaged over about 0.1 eV.", "A label such as Sc1 counts that element's sites, in the structure's order.", "The formation energy is relative to hcp Sc (ferromagnetic in r²SCAN, unlike the real metal; the moments lower that metal by about 40 meV per Sc atom), fcc Rh and fcc Au.", "Our list of phases has no other structure of this formula, so none was compared."], "structure": {"cell": {"a": 3.199, "c": 16.74}, "sites": [["Sc", "1a", 0, 0, 0], ["Sc", "2g", 0, 0, 0.1937], ["Sc", "2g", 0, 0, 0.3885], ["Rh", "2h", 0.5, 0.5, 0.0969], ["Rh", "2h", 0.5, 0.5, 0.2921], ["Au", "1d", 0.5, 0.5, 0.5]], "relaxed_in": "r²SCAN", "before_relaxation": {"source": "a calculated one from the Alexandria database", "space_group": "P4/mmm", "cell": {"a": 3.215, "c": 16.864}, "sites": [["Sc", "1a", 0, 0, 0], ["Sc", "2g", 0, 0, 0.1938], ["Sc", "2g", 0, 0, 0.3876], ["Rh", "2h", 0.5, 0.5, 0.0967], ["Rh", "2h", 0.5, 0.5, 0.292], ["Au", "1d", 0.5, 0.5, 0.5]]}}, "values": {"formation_energy_eV_per_atom": -1.021, "energy_above_hull_meV_per_atom": 11, "cohesive_energy_eV_per_atom": 5.55, "band_gap_eV": 0.0, "states_at_fermi_level_per_eV_per_atom": 0.35, "unenhanced_sommerfeld_coefficient_mJ_per_K2_per_mol_of_atoms": 0.82, "density_g_per_cm3": 8.08, "volume_Å3_per_atom": 17.13, "magnetic_order": "none", "formation_energy_with_spin_orbit_eV_per_atom": -1.026, "band_gap_with_spin_orbit_eV": 0.0, "states_at_fermi_level_with_spin_orbit_per_eV_per_atom": 0.33, "dimensions_of_bonding": 3, "is_polar": false, "nearest_neighbours_Å": {"Sc–Rh": 2.78, "Sc–Au": 2.93}, "neighbours": {"Sc1": "8 Rh at 2.78 Å and 6 Sc (4 at 3.20 and 2 at 3.24 Å)", "Sc2": "8 Rh (4 at 2.78 and 4 at 2.80 Å) and 6 Sc (4 at 3.20, 1 at 3.24 and 1 at 3.26 Å)", "Sc3": "4 Rh at 2.78 Å, 4 Au at 2.93 Å and 5 Sc (4 at 3.20 and 1 at 3.26 Å)", "Rh1": "8 Sc at 2.78 Å and 6 Rh (4 at 3.20, 1 at 3.24 and 1 at 3.27 Å)", "Rh2": "8 Sc (4 at 2.78 and 4 at 2.80 Å) and 5 Rh (4 at 3.20 and 1 at 3.27 Å)", "Au": "8 Sc at 2.93 Å and 4 Au at 3.20 Å"}, "shortest_distances_of_other_pairs_Å": {"Rh–Au": 3.48}, "lowest_mixture_of_other_formulas": [{"formula": "ScRh", "space_group": "Pm-3m", "share_of_atoms": 0.8, "formation_energy_eV_per_atom": -1.075, "structure_is_from": "the Materials Project"}, {"formula": "ScAu", "space_group": "Cmcm", "share_of_atoms": 0.2, "formation_energy_eV_per_atom": -0.86, "structure_is_by_analogy": true}], "energy_above_that_mixture_meV_per_atom": 11}, "notes_on_the_results": {"notes": ["The ScAu in the mixture lies 5 meV per atom below a measured form, which is in space group Pm-3m (COD 1510291).", "The relaxed crystal is itself among the listed phases, one from Alexandria.", "No lower state came from starting with parallel spins."]}, "run_times": {"relaxation_and_ground_state": ["The learned potential PET-MAD, first guess at the structure, which DFT may not use (10 atoms): 16 s on 4 vCPUs (AMD EPYC).", "r²SCAN single point, 5 runs (10 atoms): from 10 s (256 k-points, light settings) to 18 s (256 k-points, spin-polarised, light settings) on 4 vCPUs (AMD EPYC), summing to 70 s.", "r²SCAN relaxation, 2 runs (10 atoms): 13 s (256 k-points, 6 steps) and 13 s (484 k-points, 4 steps) on 16 vCPUs (AMD EPYC).", "r²SCAN single point with band energies (10 atoms, 288 k-points, bands at 162 k-points): 12 s on 16 vCPUs (AMD EPYC).", "r²SCAN single point with density of states (10 atoms, 100 k-points, 800-point k-mesh for the density of states): 18 s on 4 vCPUs (AMD EPYC).", "r²SCAN+SOC single point with density of states (10 atoms, 100 k-points, 800-point k-mesh for the density of states): 26 s on 16 vCPUs (AMD EPYC).", "Together these used 24 vCPU-minutes."]}}